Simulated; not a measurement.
{"reaction": "AsH2(OMe) → AsH2 + OMe", "what": "Loss of OMe from methoxyarsine as a radical, in the gas", "ligands": {"OMe": "methoxo"}, "about": "Each species is calculated as one uncharged molecule in vacuum, in its lowest form found, whatever its form in a real solid, liquid or vapour. Molecules are chosen to fill series, and some have never been made.", "series": ["Loss of OMe from MH2(OMe) as a radical, in the gas", "Loss of X from AsH2X as a radical, in the gas", "Loss of OMe from As(OMe)Z2 as a radical, in the gas"], "method": {"program": "The DFT code, in Gaussian basis sets, with all electrons and scalar relativity (X2C).", "structures": "Shapes, conformers and spins were searched with the learned potential OrbMol-v2. The lowest few of each spin were then relaxed in PBE0-D3(BJ), which also gave the harmonic vibrations. That used x2c-TZVPPall on C and H, and the energies' basis on other atoms.", "energies": "Single points on those structures, each with a search for lower electronic states, in x2c-TZVPPall (quadruple zeta from K on) with added diffuse functions, and with no counterpoise correction. Open shells are unrestricted, and so is a singlet where that lowers it. Each species has the spin that is lowest in ωB97M-V, which is the main method. ωB97M(2) is a double hybrid.", "CCSD(T)": "On restricted Hartree–Fock orbitals, in x2c-TZVPPall, plus MP2's change on going to x2c-QZVPPall with added diffuse functions. Hf to Hg instead have cc-pwCVTZ-PP and cc-pwCVQZ-PP, with core potentials. The valence is correlated, with any shells just under it, and the rest is frozen. It isn't extrapolated to a complete basis.", "thermal_terms": "An ideal gas at 1 bar, of rigid rotors with PBE0-D3(BJ)'s unscaled harmonic vibrations. The entropy of modes under about 100 cm⁻¹ is damped by Grimme's formula. Only one conformer counts, so entropies and free energies of floppy molecules are rough. All the methods share these terms, and the spin–orbit shift.", "charges_and_bond_orders": "Intrinsic charges and spin populations come from the DFT code's own form of intrinsic atomic orbitals, and bond orders are Wiberg–Mayer indices in similar orbitals.", "spin_orbit_coupling": "Only degenerate radicals' first-order lowering is counted, from their PBE0 orbitals, or for a free atom from the DFT code's built-in PBE atom."}, "check_against_measurements": "This reaction counts as unchecked, as the check had too few cases like it. On 36 measured main-group bond enthalpies (nearly all to H, halogens or alkyls, and none of them to Ga or In), ωB97M-V is off by a mean of 10 kJ/mol (3.1%), and passes the marks that were set beforehand.", "check_of_the_search": "Of 139 random reactions that were searched again, with 2.5 times the effort and other random starts, 0 of 263 species and 2 of 32 saddles came out over 4 kJ/mol lower. The largest fall in a barrier was 41 kJ/mol (13%). The reaction enthalpies moved by a mean of 0.1 kJ/mol (0.04%). That leaves out 1 whose repeat hadn't ended.", "products_less_reactants": {"enthalpy_at_298_K_kJ_per_mol": {"ωB97M-V": 271.1, "PBE0-D3(BJ)": 261.3, "r²SCAN-D4": 254.2, "ωB97M(2)": 283.3, "CCSD(T)": 278.6}, "agreement": "The 5 values agree on its sign. They span 29 kJ/mol, or 11% of ωB97M-V's.", "its_parts_kJ_per_mol": {"ωB97M-V electronic energy": 289.4, "spin–orbit shift": -0.8, "PBE0-D3(BJ) zero-point energy": -23.5, "heating to 298 K": 5.9}, "PBE0-D3(BJ)_entropy_at_298_K_J_per_mol_K": 163, "ωB97M-V_Gibbs_energy_at_1_bar_kJ_per_mol": {"298 K": 223, "500 K": 189, "700 K": 157}, "D3(BJ)_dispersion's_part_of_PBE0's_value_kJ_per_mol": 6.1}, "the_broken_bond_in_PBE0-D3(BJ)": {"ligand": "OMe", "distances_Å": {"As–O": 1.784}, "bond_order": 0.84, "relaxed_force_constant_N_per_m": 355, "ligand's_intrinsic_charge_e": -0.39, "ligand's_Bader_charge_e": -0.59, "electronic_energy_to_part_the_unrelaxed_fragments_kJ_per_mol": 285, "their_relaxation_afterwards_kJ_per_mol": {"the rest": 0, "the ligand": -5}}, "ceilings_on_the_rate": {"method": "A rough ceiling, as no path was searched: the equilibrium constant, times the rate at which the two products would rejoin if every collision of hard spheres 5 Å across did so, and at most kT/h. A barrier to rejoining, a change of spin or the need to line up makes the real rate lower, perhaps by powers of ten. It's the forward rate alone, in the high-pressure limit, so a small molecule at a reactor's pressure can be far slower, and a surface far faster. The rates aren't checked against measurements, and an error of 10 kJ/mol changes one 8-fold at 300 °C. The methods share their entropies, whose error can be tenfold too, and isn't in the spread.", "200 °C": {"log10_of_the_rate_per_s": {"ωB97M-V": -11.5, "PBE0-D3(BJ)": -10.4, "r²SCAN-D4": -9.6, "ωB97M(2)": -12.8, "CCSD(T)": -12.3}, "spread_across_methods_in_powers_of_ten": 3.2, "in_ωB97M-V": {"set_by": "the products' parting", "ΔH_kJ_per_mol": 271, "log10_of_the_prefactor_of_exp(−ΔH/RT)_per_s": 18.5}}, "300 °C": {"log10_of_the_rate_per_s": {"ωB97M-V": -6.3, "PBE0-D3(BJ)": -5.4, "r²SCAN-D4": -4.8, "ωB97M(2)": -7.4, "CCSD(T)": -7.0}, "spread_across_methods_in_powers_of_ten": 2.6, "in_ωB97M-V": {"set_by": "the products' parting", "ΔH_kJ_per_mol": 271, "log10_of_the_prefactor_of_exp(−ΔH/RT)_per_s": 18.4}}, "400 °C": {"log10_of_the_rate_per_s": {"ωB97M-V": -2.7, "PBE0-D3(BJ)": -1.9, "r²SCAN-D4": -1.4, "ωB97M(2)": -3.6, "CCSD(T)": -3.3}, "spread_across_methods_in_powers_of_ten": 2.3, "in_ωB97M-V": {"set_by": "the products' parting", "ΔH_kJ_per_mol": 270, "log10_of_the_prefactor_of_exp(−ΔH/RT)_per_s": 18.3}}}, "species": [{"species": "AsH2(OMe)", "name": "methoxyarsine", "formula": "CH5AsO", "spin": "singlet", "starts_relaxed": {"by the learned potential": 24, "by DFT, until clearly higher": 3}, "in_PBE0-D3(BJ)": {"bonds_to_the_centre": [{"ligand": "H", "count": 2, "distances_Å": {"As–H": 1.535}, "bond_order": 0.95, "relaxed_force_constant_N_per_m": 261, "ligand's_intrinsic_charge_e": -0.06}, {"ligand": "OMe", "count": 1, "distances_Å": {"As–O": 1.784}, "bond_order": 0.84, "relaxed_force_constant_N_per_m": 355, "ligand's_intrinsic_charge_e": -0.39}], "angles_degrees": {"H–As–H": [90], "H–As–O": [97]}, "centre's_charge_e": {"intrinsic": 0.51, "Bader": 1.18}, "dipole_moment_D": 1.31, "highest_filled_level_eV": -7.9, "orbital_gap_eV": 7.27, "zero_point_energy_kJ_per_mol": 151.1, "entropy_at_298_K_J_per_mol_K": 296, "strongest_harmonic_infrared_bands_[cm⁻¹,km/mol]": [[615, 66], [845, 38], [1109, 147], [2116, 279], [2998, 50]], "atoms_Å": "As 0.000 0.000 0.000; H 1.382 -0.388 -0.544; H -0.126 -1.379 0.663; C -0.665 -1.580 -2.138; O -0.936 -0.369 -1.474; H -0.856 -2.444 -1.491; H -1.324 -1.637 -3.006; H 0.376 -1.627 -2.479"}}, {"species": "AsH2", "name": "arsenic dihydride", "formula": "H2As", "spin": "doublet", "⟨S²⟩_in_ωB97M-V": 0.753, "starts_relaxed": {"by the learned potential": 8, "by DFT, until clearly higher": 3}, "in_PBE0-D3(BJ)": {"bonds_to_the_centre": [{"ligand": "H", "count": 2, "distances_Å": {"As–H": 1.523}, "bond_order": 1.0, "relaxed_force_constant_N_per_m": 280, "ligand's_intrinsic_charge_e": -0.01}], "angles_degrees": {"H–As–H": [91]}, "centre's_charge_e": {"intrinsic": 0.02, "Bader": 0.55}, "centre's_intrinsic_spin_population": 1.05, "dipole_moment_D": 0.19, "highest_filled_level_eV": -6.86, "orbital_gap_eV": 3.76, "zero_point_energy_kJ_per_mol": 32.2, "entropy_at_298_K_J_per_mol_K": 225, "strongest_harmonic_infrared_bands_[cm⁻¹,km/mol]": [[1001, 18], [2181, 99], [2194, 110]], "atoms_Å": "As 0.000 0.000 0.000; H -0.343 -0.314 1.450; H 1.233 -0.890 0.081"}}, {"species": "OMe", "name": "methoxyl radical", "formula": "CH3O", "smiles": "C[O]", "spin": "doublet", "⟨S²⟩_in_ωB97M-V": 0.754}], "run_times": ["search over shapes, conformers and spins, with the learned potential OrbMol-v2, 3 runs (3 to 8 atoms): 10 to 30 s each on 4 vCPUs (AMD EPYC).", "PBE0-D3(BJ) relaxations and vibrations, in the DFT code, 3 runs (3 to 8 atoms): 26 to 104 s each on 4 vCPUs (AMD EPYC).", "single points in four functionals, with PBE0's charges and bond orders, in the DFT code, 3 runs (3 to 8 atoms): 12 to 60 s each on 4 vCPUs (AMD EPYC).", "CCSD(T) in a triple-zeta basis, and MP2 in a quadruple-zeta one, in the DFT code (8 atoms): 23 s on 8 vCPUs (AMD EPYC).", "CCSD(T) in a triple-zeta basis, and MP2 in a quadruple-zeta one, in the DFT code, 2 runs (3 to 5 atoms): 5 to 16 s each on 4 vCPUs (AMD EPYC).", "PBE0-D3(BJ) single points of the two unrelaxed fragments, in the DFT code (3 atoms): 10 s on 4 vCPUs (AMD EPYC)."]}